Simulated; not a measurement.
{"material": "amorphous B₀.₈Ta₀.₂O₁.₇ on GaN", "family": "amorphous insulators on GaN and silicon carbide", "design": {"channel": "GaN", "host": "B", "guest": "Ta", "share": 0.2, "nitrogen": 0}, "what": "one periodic stack of amorphous B₀.₈Ta₀.₂O₁.₇ and GaN(0001), with two interfaces", "formula": "Ga120Ta9B37H18N120O87", "method": "Quenched from the melt with the learned potential PET-MAD, and partly relaxed in r²SCAN with the channel's inner planes held. The barriers use this stack's line-up, HSE06 edges for the channel, and dielectric-dependent PBE0 edges for the vibrating glass. The channel is two mirrored halves, whose backs are capped with hydrogen and face each other across a gap.", "check_against_measurements": {"summary": "Barriers for holes were compared with 18 photoemission values from three groups, mostly of simple oxides on GaN. A change of insulator within one group's values was 0.63 eV off, against 1.03 eV for predicting no change, but among the metal oxides alone it was hardly better than predicting no change. Barriers for electrons failed the same check (1.6 eV off, no better than no change), and oxynitrides, the interface's own dipole and the other properties are unchecked.", "properties": {"barrier for holes": {"bar": "missed, with an error in a change of 0.63 eV, where 0.5 was allowed and predicting no change gives 1.03", "least_change_taken_as_resolved": "0.65 eV"}}, "failed": {"barrier for electrons": "an error in a change of 1.63 eV, against a bar of 0.50 and 1.60 for predicting no change"}}, "known_limit": "Against 12 measured cases on GaN and SiC, ten of this method's conduction edges were within about 0.8 eV, as often high as low. MgO's was about 3 eV too low, and that of an oxide of Al and Ti 1.5 eV too high. So a change in the barrier for electrons between insulators was no better than predicting none.", "caveats": ["By our own rule, a cell is partly crystallised if its cations' strongest Bragg peak is over half a perfect crystal's. Glassy ones have 0.15 to 0.4 of it, and some lie between.", "The hybrid's gaps of these glasses can miss those of real films by about 2 eV either way. Silica's is 9.9 eV against a measured 8.9 (Afanas'ev and Stesmans, 2000), and MgO's barriers on GaN are 2.3 eV for holes and 0.1 for electrons, against a measured 1.2 and 2.8 (Supardan and colleagues, 2019)."], "quench_ps": 13.8, "partly_crystallised": false, "strongest_bragg_peak_of_the_cations": 0.231, "barriers_ev": {"electrons": 2.784, "holes": 1.589}, "r2scan_gap_at_one_k_point_ev": 2.182, "largest_force_left_ev_angstrom": 0.087, "structure_from_learned_potential": {"lattice_angstrom": [[9.567, 5.524, 0.0], [-9.567, 5.524, 0.0], [0.0, 0.0, 46.46]], "sites_fractional": [["Ga", 0.9924, 0.4865, 0.6034], ["Ga", 0.1607, 0.8247, 0.602], ["Ga", 0.9989, 0.0007, 0.5995], ["Ga", 0.1662, 0.3268, 0.6033], ["Ga", 0.3222, 0.6641, 0.6057], ["Ga", 0.3315, 0.1594, 0.6033], ["Ga", 0.4963, 0.4985, 0.6031], ["Ga", 0.6638, 0.8312, 0.6031], ["Ga", 0.4941, 0.9981, 0.6045], ["Ga", 0.6643, 0.3367, 0.6047], ["Ga", 0.8332, 0.6647, 0.6022], ["Ga", 0.8327, 0.1628, 0.6027], ["N", 0.157, 0.6559, 0.5892], ["N", 0.3268, 0.9911, 0.5889], ["N", 0.1696, 0.1643, 0.5886], ["N", 0.3291, 0.5001, 0.5913], ["N", 0.4939, 0.8292, 0.5917], ["N", 0.4965, 0.3323, 0.5902], ["N", 0.6644, 0.6642, 0.5903], ["N", 0.8285, 0.9965, 0.5885], ["N", 0.6651, 0.1674, 0.5913], ["N", 0.8316, 0.4973, 0.5895], ["N", 0.9987, 0.8333, 0.589], ["N", 0.0006, 0.3259, 0.589], ["Ga", 0.1656, 0.6648, 0.5478], ["Ga", 0.3326, 0.999, 0.5476], ["Ga", 0.1681, 0.1672, 0.5472], ["Ga", 0.3324, 0.5005, 0.5486], ["Ga", 0.4985, 0.8327, 0.5488], ["Ga", 0.4998, 0.3333, 0.5482], ["Ga", 0.6665, 0.6665, 0.548], ["Ga", 0.8323, 0.9999, 0.5471], ["Ga", 0.6663, 0.1671, 0.5487], ["Ga", 0.8333, 0.4992, 0.5479], ["Ga", 0.0004, 0.8332, 0.5472], ["Ga", 0.0004, 0.3326, 0.5476], ["N", 0.0, 0.5, 0.5342], ["N", 0.1667, 0.8333, 0.5342], ["N", 0.0, 0.0, 0.5342], ["N", 0.1667, 0.3333, 0.5342], ["N", 0.3333, 0.6667, 0.5342], ["N", 0.3333, 0.1667, 0.5342], ["N", 0.5, 0.5, 0.5342], ["N", 0.6667, 0.8333, 0.5342], ["N", 0.5, 0.0, 0.5342], ["N", 0.6667, 0.3333, 0.5342], ["N", 0.8333, 0.6667, 0.5342], ["N", 0.8333, 0.1667, 0.5342], ["Ga", 0.0, 0.5, 0.4921], ["Ga", 0.1667, 0.8333, 0.4921], ["Ga", 0.0, 0.0, 0.4921], ["Ga", 0.1667, 0.3333, 0.4921], ["Ga", 0.3333, 0.6667, 0.4921], ["Ga", 0.3333, 0.1667, 0.4921], ["Ga", 0.5, 0.5, 0.4921], ["Ga", 0.6667, 0.8333, 0.4921], ["Ga", 0.5, 0.0, 0.4921], ["Ga", 0.6667, 0.3333, 0.4921], ["Ga", 0.8333, 0.6667, 0.4921], ["Ga", 0.8333, 0.1667, 0.4921], ["N", 0.1667, 0.6667, 0.4783], ["N", 0.3333, 1.0, 0.4783], ["N", 0.1667, 0.1667, 0.4783], ["N", 0.3333, 0.5, 0.4783], ["N", 0.5, 0.8333, 0.4783], ["N", 0.5, 0.3333, 0.4783], ["N", 0.6667, 0.6667, 0.4783], ["N", 0.8333, 1.0, 0.4783], ["N", 0.6667, 0.1667, 0.4783], ["N", 0.8333, 0.5, 0.4783], ["N", 0.0, 0.8333, 0.4783], ["N", 1.0, 0.3333, 0.4783], ["Ga", 0.1667, 0.6667, 0.4362], ["Ga", 0.3333, 1.0, 0.4362], ["Ga", 0.1667, 0.1667, 0.4362], ["Ga", 0.3333, 0.5, 0.4362], ["Ga", 0.5, 0.8333, 0.4362], ["Ga", 0.5, 0.3333, 0.4362], ["Ga", 0.6667, 0.6667, 0.4362], ["Ga", 0.8333, 1.0, 0.4362], ["Ga", 0.6667, 0.1667, 0.4362], ["Ga", 0.8333, 0.5, 0.4362], ["Ga", 0.0, 0.8333, 0.4362], ["Ga", 1.0, 0.3333, 0.4362], ["N", 0.0, 0.5, 0.4224], ["N", 0.1667, 0.8333, 0.4224], ["N", 0.0, 0.0, 0.4224], ["N", 0.1667, 0.3333, 0.4224], ["N", 0.3333, 0.6667, 0.4224], ["N", 0.3333, 0.1667, 0.4224], ["N", 0.5, 0.5, 0.4224], ["N", 0.6667, 0.8333, 0.4224], ["N", 0.5, 0.0, 0.4224], ["N", 0.6667, 0.3333, 0.4224], ["N", 0.8333, 0.6667, 0.4224], ["N", 0.8333, 0.1667, 0.4224], ["Ga", 0.0, 0.5, 0.3803], ["Ga", 0.1667, 0.8333, 0.3803], ["Ga", 0.0, 0.0, 0.3803], ["Ga", 0.1667, 0.3333, 0.3803], ["Ga", 0.3333, 0.6667, 0.3803], ["Ga", 0.3333, 0.1667, 0.3803], ["Ga", 0.5, 0.5, 0.3803], ["Ga", 0.6667, 0.8333, 0.3803], ["Ga", 0.5, 0.0, 0.3803], ["Ga", 0.6667, 0.3333, 0.3803], ["Ga", 0.8333, 0.6667, 0.3803], ["Ga", 0.8333, 0.1667, 0.3803], ["N", 0.1667, 0.6667, 0.3665], ["N", 0.3333, 1.0, 0.3665], ["N", 0.1667, 0.1667, 0.3665], ["N", 0.3333, 0.5, 0.3665], ["N", 0.5, 0.8333, 0.3665], ["N", 0.5, 0.3333, 0.3665], ["N", 0.6667, 0.6667, 0.3665], ["N", 0.8333, 1.0, 0.3665], ["N", 0.6667, 0.1667, 0.3665], ["N", 0.8333, 0.5, 0.3665], ["N", 0.0, 0.8333, 0.3665], ["N", 1.0, 0.3333, 0.3665], ["H", 0.3333, 1.0, 0.3446], ["H", 0.1667, 0.1667, 0.3446], ["H", 0.3333, 0.5, 0.3446], ["H", 0.5, 0.8333, 0.3446], ["H", 0.6667, 0.6667, 0.3446], ["H", 0.6667, 0.1667, 0.3446], ["H", 0.8333, 0.5, 0.3446], ["H", 0.0, 0.8333, 0.3446], ["H", 1.0, 0.3333, 0.3446], ["Ga", 0.0059, 0.5048, 0.0008], ["Ga", 0.1678, 0.8417, 0.9997], ["Ga", 0.9974, 0.0057, 0.0034], ["Ga", 0.1728, 0.3402, 0.0023], ["Ga", 0.3325, 0.6732, 0.0023], ["Ga", 0.3318, 0.168, 0.0025], ["Ga", 0.5033, 0.5097, 0.9975], ["Ga", 0.6654, 0.8297, 0.0008], ["Ga", 0.4984, 0.9976, 0.0023], ["Ga", 0.6729, 0.3442, 0.9972], ["Ga", 0.833, 0.6652, 0.0007], ["Ga", 0.8343, 0.1699, 0.9992], ["N", 0.1676, 0.6765, 0.0145], ["N", 0.3341, 0.0046, 0.015], ["N", 0.165, 0.1678, 0.0158], ["N", 0.3367, 0.5082, 0.014], ["N", 0.5018, 0.8333, 0.0155], ["N", 0.4998, 0.3383, 0.0115], ["N", 0.6691, 0.6667, 0.0151], ["N", 0.83, 0.0015, 0.0137], ["N", 0.6665, 0.1712, 0.0116], ["N", 0.8392, 0.501, 0.0146], ["N", 0.999, 0.8386, 0.0132], ["N", 0.0024, 0.3346, 0.0141], ["Ga", 0.1665, 0.6679, 0.0562], ["Ga", 0.333, 0.0001, 0.0565], ["Ga", 0.1666, 0.1668, 0.0572], ["Ga", 0.335, 0.5015, 0.056], ["Ga", 0.5005, 0.8329, 0.0567], ["Ga", 0.5013, 0.3353, 0.0548], ["Ga", 0.6668, 0.6663, 0.056], ["Ga", 0.8321, 0.0, 0.0561], ["Ga", 0.6671, 0.1684, 0.0549], ["Ga", 0.8339, 0.4997, 0.0559], ["Ga", 0.9996, 0.8331, 0.0558], ["Ga", 0.0001, 0.3334, 0.0559], ["N", 0.0, 0.5, 0.0697], ["N", 0.1667, 0.8333, 0.0697], ["N", 0.0, 0.0, 0.0697], ["N", 0.1667, 0.3333, 0.0697], ["N", 0.3333, 0.6667, 0.0697], ["N", 0.3333, 0.1667, 0.0697], ["N", 0.5, 0.5, 0.0697], ["N", 0.6667, 0.8333, 0.0697], ["N", 0.5, 0.0, 0.0697], ["N", 0.6667, 0.3333, 0.0697], ["N", 0.8333, 0.6667, 0.0697], ["N", 0.8333, 0.1667, 0.0697], ["Ga", 0.0, 0.5, 0.1118], ["Ga", 0.1667, 0.8333, 0.1118], ["Ga", 0.0, 0.0, 0.1118], ["Ga", 0.1667, 0.3333, 0.1118], ["Ga", 0.3333, 0.6667, 0.1118], ["Ga", 0.3333, 0.1667, 0.1118], ["Ga", 0.5, 0.5, 0.1118], ["Ga", 0.6667, 0.8333, 0.1118], ["Ga", 0.5, 0.0, 0.1118], ["Ga", 0.6667, 0.3333, 0.1118], ["Ga", 0.8333, 0.6667, 0.1118], ["Ga", 0.8333, 0.1667, 0.1118], ["N", 0.1667, 0.6667, 0.1256], ["N", 0.3333, 1.0, 0.1256], ["N", 0.1667, 0.1667, 0.1256], ["N", 0.3333, 0.5, 0.1256], ["N", 0.5, 0.8333, 0.1256], ["N", 0.5, 0.3333, 0.1256], ["N", 0.6667, 0.6667, 0.1256], ["N", 0.8333, 1.0, 0.1256], ["N", 0.6667, 0.1667, 0.1256], ["N", 0.8333, 0.5, 0.1256], ["N", 0.0, 0.8333, 0.1256], ["N", 1.0, 0.3333, 0.1256], ["Ga", 0.1667, 0.6667, 0.1677], ["Ga", 0.3333, 1.0, 0.1677], ["Ga", 0.1667, 0.1667, 0.1677], ["Ga", 0.3333, 0.5, 0.1677], ["Ga", 0.5, 0.8333, 0.1677], ["Ga", 0.5, 0.3333, 0.1677], ["Ga", 0.6667, 0.6667, 0.1677], ["Ga", 0.8333, 1.0, 0.1677], ["Ga", 0.6667, 0.1667, 0.1677], ["Ga", 0.8333, 0.5, 0.1677], ["Ga", 0.0, 0.8333, 0.1677], ["Ga", 1.0, 0.3333, 0.1677], ["N", 0.0, 0.5, 0.1815], ["N", 0.1667, 0.8333, 0.1815], ["N", 0.0, 0.0, 0.1815], ["N", 0.1667, 0.3333, 0.1815], ["N", 0.3333, 0.6667, 0.1815], ["N", 0.3333, 0.1667, 0.1815], ["N", 0.5, 0.5, 0.1815], ["N", 0.6667, 0.8333, 0.1815], ["N", 0.5, 0.0, 0.1815], ["N", 0.6667, 0.3333, 0.1815], ["N", 0.8333, 0.6667, 0.1815], ["N", 0.8333, 0.1667, 0.1815], ["Ga", 0.0, 0.5, 0.2236], ["Ga", 0.1667, 0.8333, 0.2236], ["Ga", 0.0, 0.0, 0.2236], ["Ga", 0.1667, 0.3333, 0.2236], ["Ga", 0.3333, 0.6667, 0.2236], ["Ga", 0.3333, 0.1667, 0.2236], ["Ga", 0.5, 0.5, 0.2236], ["Ga", 0.6667, 0.8333, 0.2236], ["Ga", 0.5, 0.0, 0.2236], ["Ga", 0.6667, 0.3333, 0.2236], ["Ga", 0.8333, 0.6667, 0.2236], ["Ga", 0.8333, 0.1667, 0.2236], ["N", 0.1667, 0.6667, 0.2374], ["N", 0.3333, 1.0, 0.2374], ["N", 0.1667, 0.1667, 0.2374], ["N", 0.3333, 0.5, 0.2374], ["N", 0.5, 0.8333, 0.2374], ["N", 0.5, 0.3333, 0.2374], ["N", 0.6667, 0.6667, 0.2374], ["N", 0.8333, 1.0, 0.2374], ["N", 0.6667, 0.1667, 0.2374], ["N", 0.8333, 0.5, 0.2374], ["N", 0.0, 0.8333, 0.2374], ["N", 1.0, 0.3333, 0.2374], ["H", 0.3333, 1.0, 0.2593], ["H", 0.1667, 0.1667, 0.2593], ["H", 0.3333, 0.5, 0.2593], ["H", 0.5, 0.8333, 0.2593], ["H", 0.6667, 0.6667, 0.2593], ["H", 0.6667, 0.1667, 0.2593], ["H", 0.8333, 0.5, 0.2593], ["H", 0.0, 0.8333, 0.2593], ["H", 1.0, 0.3333, 0.2593], ["O", 0.2598, 0.7506, 0.8833], ["B", 0.1214, 0.1643, 0.7079], ["O", 0.8024, 0.5432, 0.9186], ["O", 0.8158, 0.2897, 0.6807], ["O", 0.4783, 0.4297, 0.7185], ["O", 0.8678, 0.8731, 0.8616], ["O", 0.0333, 0.1051, 0.9565], ["B", 0.8334, 0.9704, 0.872], ["B", 0.3857, 0.3218, 0.7761], ["O", 0.7509, 0.006, 0.6991], ["B", 0.0836, 0.3869, 0.9075], ["B", 0.5932, 0.6902, 0.948], ["Ta", 0.9892, 0.2869, 0.842], ["O", 0.0508, 0.8041, 0.7204], ["O", 0.8589, 0.1763, 0.9603], ["B", 0.7369, 0.562, 0.8044], ["B", 0.776, 0.5234, 0.9476], ["B", 0.5788, 0.0524, 0.8492], ["O", 0.4804, 0.0703, 0.8345], ["O", 0.1229, 0.933, 0.679], ["B", 0.2074, 0.9861, 0.9462], ["O", 0.5359, 0.6189, 0.8435], ["B", 0.979, 0.0608, 0.8013], ["O", 0.3464, 0.258, 0.8017], ["O", 0.2763, 0.6608, 0.6447], ["O", 0.3486, 0.1462, 0.6418], ["B", 0.6889, 0.0067, 0.7247], ["O", 0.9385, 0.539, 0.7323], ["O", 0.6377, 0.4884, 0.8243], ["O", 0.477, 0.0194, 0.6426], ["Ta", 0.137, 0.6697, 0.7317], ["O", 0.1656, 0.8683, 0.9605], ["O", 0.5601, 0.9935, 0.7223], ["Ta", 0.4639, 0.7428, 0.8348], ["O", 0.8445, 0.5331, 0.8017], ["O", 0.1216, 0.0541, 0.7216], ["B", 0.7891, 0.5265, 0.8901], ["O", 0.4425, 0.9359, 0.9661], ["B", 0.5324, 0.3636, 0.734], ["O", 0.5253, 0.5609, 0.9599], ["O", 0.2808, 0.6116, 0.8473], ["O", 0.6421, 0.1469, 0.871], ["B", 0.36, 0.959, 0.8241], ["B", 0.9069, 0.786, 0.875], ["O", 0.7597, 0.0206, 0.7498], ["Ta", 0.8308, 0.9623, 0.6687], ["B", 0.9664, 0.1847, 0.946], ["O", 0.7283, 0.9175, 0.8928], ["O", 0.7312, 0.3941, 0.8787], ["O", 0.728, 0.6587, 0.7874], ["B", 0.5395, 0.4973, 0.8406], ["O", 0.0326, 0.8469, 0.8893], ["O", 0.6683, 0.3808, 0.6433], ["Ta", 0.9785, 0.7384, 0.6728], ["O", 0.8597, 0.8284, 0.6842], ["O", 0.4159, 0.8426, 0.9215], ["O", 0.1388, 0.6712, 0.7725], ["O", 0.208, 0.0747, 0.8707], ["B", 0.0841, 0.165, 0.6533], ["B", 0.7548, 0.6913, 0.7589], ["O", 0.0275, 0.2616, 0.9222], ["O", 0.1958, 0.5412, 0.7275], ["B", 0.4365, 0.5406, 0.665], ["O", 0.3263, 0.3951, 0.7655], ["O", 0.188, 0.2953, 0.7162], ["O", 0.5925, 0.6978, 0.918], ["O", 0.485, 0.7639, 0.8827], ["B", 0.104, 0.935, 0.7081], ["O", 0.3404, 0.8301, 0.8213], ["O", 0.1686, 0.2896, 0.6425], ["O", 0.1738, 0.2915, 0.8434], ["B", 0.1187, 0.9337, 0.8128], ["Ta", 0.3356, 0.4792, 0.7292], ["O", 0.4939, 0.5264, 0.6429], ["O", 0.8358, 0.6466, 0.9625], ["O", 0.3856, 0.5573, 0.6877], ["B", 0.2045, 0.6672, 0.8593], ["O", 0.9523, 0.4238, 0.6412], ["B", 0.8374, 0.5645, 0.7232], ["O", 0.5953, 0.94, 0.842], ["B", 0.4374, 0.1084, 0.6538], ["B", 0.1498, 0.9754, 0.8918], ["O", 0.9084, 0.9695, 0.7797], ["B", 0.8082, 0.9353, 0.7596], ["B", 0.4657, 0.7429, 0.7685], ["O", 0.0821, 0.0403, 0.8147], ["O", 0.2542, 0.1188, 0.9623], ["Ta", 0.0361, 0.6098, 0.808], ["O", 0.8962, 0.1047, 0.8635], ["O", 0.4622, 0.8628, 0.7644], ["O", 0.5033, 0.1749, 0.6794], ["O", 0.4872, 0.311, 0.761], ["O", 0.0562, 0.3881, 0.8794], ["O", 0.6529, 0.8151, 0.9621], ["O", 0.6352, 0.3448, 0.7219], ["B", 0.1782, 0.1903, 0.9592], ["O", 0.8198, 0.5603, 0.6925], ["O", 0.4432, 0.3719, 0.8535], ["B", 0.3807, 0.7778, 0.8961], ["O", 0.1161, 0.6634, 0.6828], ["O", 0.9577, 0.1652, 0.8089], ["O", 0.4568, 0.66, 0.746], ["O", 0.3023, 0.6815, 0.9601], ["O", 0.8255, 0.643, 0.8727], ["O", 0.0382, 0.1342, 0.6823], ["B", 0.7331, 0.2868, 0.8651], ["B", 0.881, 0.2985, 0.6543], ["O", 0.0864, 0.6539, 0.8479], ["O", 0.1802, 0.5132, 0.9212], ["Ta", 0.2801, 0.2112, 0.8399], ["O", 0.0574, 0.5037, 0.9633], ["O", 0.6995, 0.3921, 0.9593], ["O", 0.2176, 0.0109, 0.9179], ["O", 0.2367, 0.3254, 0.9657], ["O", 0.1317, 0.7678, 0.6408], ["O", 0.8697, 0.6899, 0.6405], ["O", 0.6937, 0.8621, 0.6421], ["O", 0.7552, 0.8058, 0.7476], ["O", 0.7641, 0.6019, 0.7404], ["O", 0.0477, 0.4468, 0.814], ["Ta", 0.6776, 0.3395, 0.6819], ["B", 0.1731, 0.5609, 0.9476], ["O", 0.0409, 0.8, 0.8075], ["B", 0.1859, 0.6948, 0.6562], ["O", 0.3135, 0.8458, 0.7262], ["B", 0.6114, 0.7967, 0.8989], ["B", 0.4434, 0.902, 0.7374], ["O", 0.2606, 0.0008, 0.8199], ["O", 0.8537, 0.1701, 0.6432], ["B", 0.388, 0.8241, 0.9496], ["O", 0.8286, 0.3086, 0.8443], ["O", 0.9987, 0.0376, 0.639], ["O", 0.4802, 0.7083, 0.7958]]}, "structure_after_r2scan": {"lattice_angstrom": [[9.567, 5.524, 0.0], [-9.567, 5.524, 0.0], [0.0, 0.0, 46.46]], "sites_fractional": [["Ga", 0.9941, 0.4869, 0.6034], ["Ga", 0.1623, 0.8247, 0.6021], ["Ga", 0.0009, 0.0014, 0.5997], ["Ga", 0.1677, 0.3273, 0.6035], ["Ga", 0.3242, 0.6646, 0.6057], ["Ga", 0.3328, 0.1596, 0.6036], ["Ga", 0.4978, 0.4985, 0.6032], ["Ga", 0.666, 0.8318, 0.6035], ["Ga", 0.4958, 0.9988, 0.6047], ["Ga", 0.6659, 0.3374, 0.6047], ["Ga", 0.8348, 0.6649, 0.6026], ["Ga", 0.8346, 0.1633, 0.6029], ["N", 0.1586, 0.6563, 0.5892], ["N", 0.3282, 0.9916, 0.589], ["N", 0.1713, 0.165, 0.5886], ["N", 0.3308, 0.5003, 0.5913], ["N", 0.4962, 0.8301, 0.5918], ["N", 0.4978, 0.3324, 0.5903], ["N", 0.6662, 0.6646, 0.5904], ["N", 0.8306, 0.9972, 0.5886], ["N", 0.667, 0.168, 0.5914], ["N", 0.8334, 0.4979, 0.5896], ["N", 0.0004, 0.8338, 0.5892], ["N", 0.0023, 0.3262, 0.5889], ["Ga", 0.1657, 0.6648, 0.5478], ["Ga", 0.3327, 0.999, 0.5478], ["Ga", 0.1684, 0.1674, 0.5473], ["Ga", 0.3325, 0.5004, 0.5487], ["Ga", 0.4989, 0.8329, 0.5489], ["Ga", 0.4999, 0.3332, 0.5483], ["Ga", 0.6668, 0.6666, 0.5481], ["Ga", 0.8325, 0.0, 0.5472], ["Ga", 0.6666, 0.1672, 0.5488], ["Ga", 0.8335, 0.4994, 0.548], ["Ga", 0.0005, 0.8333, 0.5474], ["Ga", 0.0007, 0.3326, 0.5477], ["N", 0.0, 0.5, 0.5342], ["N", 0.1667, 0.8333, 0.5342], ["N", 0.0, 0.0, 0.5342], ["N", 0.1667, 0.3333, 0.5342], ["N", 0.3333, 0.6667, 0.5342], ["N", 0.3333, 0.1667, 0.5342], ["N", 0.5, 0.5, 0.5342], ["N", 0.6667, 0.8333, 0.5342], ["N", 0.5, 0.0, 0.5342], ["N", 0.6667, 0.3333, 0.5342], ["N", 0.8333, 0.6667, 0.5342], ["N", 0.8333, 0.1667, 0.5342], ["Ga", 0.0, 0.5, 0.4921], ["Ga", 0.1667, 0.8333, 0.4921], ["Ga", 0.0, 0.0, 0.4921], ["Ga", 0.1667, 0.3333, 0.4921], ["Ga", 0.3333, 0.6667, 0.4921], ["Ga", 0.3333, 0.1667, 0.4921], ["Ga", 0.5, 0.5, 0.4921], ["Ga", 0.6667, 0.8333, 0.4921], ["Ga", 0.5, 0.0, 0.4921], ["Ga", 0.6667, 0.3333, 0.4921], ["Ga", 0.8333, 0.6667, 0.4921], ["Ga", 0.8333, 0.1667, 0.4921], ["N", 0.1667, 0.6667, 0.4783], ["N", 0.3333, 1.0, 0.4783], ["N", 0.1667, 0.1667, 0.4783], ["N", 0.3333, 0.5, 0.4783], ["N", 0.5, 0.8333, 0.4783], ["N", 0.5, 0.3333, 0.4783], ["N", 0.6667, 0.6667, 0.4783], ["N", 0.8333, 1.0, 0.4783], ["N", 0.6667, 0.1667, 0.4783], ["N", 0.8333, 0.5, 0.4783], ["N", 0.0, 0.8333, 0.4783], ["N", 1.0, 0.3333, 0.4783], ["Ga", 0.1667, 0.6667, 0.4362], ["Ga", 0.3333, 1.0, 0.4362], ["Ga", 0.1667, 0.1667, 0.4362], ["Ga", 0.3333, 0.5, 0.4362], ["Ga", 0.5, 0.8333, 0.4362], ["Ga", 0.5, 0.3333, 0.4362], ["Ga", 0.6667, 0.6667, 0.4362], ["Ga", 0.8333, 1.0, 0.4362], ["Ga", 0.6667, 0.1667, 0.4362], ["Ga", 0.8333, 0.5, 0.4362], ["Ga", 0.0, 0.8333, 0.4362], ["Ga", 1.0, 0.3333, 0.4362], ["N", 0.0, 0.5, 0.4224], ["N", 0.1667, 0.8333, 0.4224], ["N", 0.0, 0.0, 0.4224], ["N", 0.1667, 0.3333, 0.4224], ["N", 0.3333, 0.6667, 0.4224], ["N", 0.3333, 0.1667, 0.4224], ["N", 0.5, 0.5, 0.4224], ["N", 0.6667, 0.8333, 0.4224], ["N", 0.5, 0.0, 0.4224], ["N", 0.6667, 0.3333, 0.4224], ["N", 0.8333, 0.6667, 0.4224], ["N", 0.8333, 0.1667, 0.4224], ["Ga", 0.0, 0.5, 0.3803], ["Ga", 0.1667, 0.8333, 0.3803], ["Ga", 0.0, 0.0, 0.3803], ["Ga", 0.1667, 0.3333, 0.3803], ["Ga", 0.3333, 0.6667, 0.3803], ["Ga", 0.3333, 0.1667, 0.3803], ["Ga", 0.5, 0.5, 0.3803], ["Ga", 0.6667, 0.8333, 0.3803], ["Ga", 0.5, 0.0, 0.3803], ["Ga", 0.6667, 0.3333, 0.3803], ["Ga", 0.8333, 0.6667, 0.3803], ["Ga", 0.8333, 0.1667, 0.3803], ["N", 0.1667, 0.6667, 0.3665], ["N", 0.3333, 1.0, 0.3665], ["N", 0.1667, 0.1667, 0.3665], ["N", 0.3333, 0.5, 0.3665], ["N", 0.5, 0.8333, 0.3665], ["N", 0.5, 0.3333, 0.3665], ["N", 0.6667, 0.6667, 0.3665], ["N", 0.8333, 1.0, 0.3665], ["N", 0.6667, 0.1667, 0.3665], ["N", 0.8333, 0.5, 0.3665], ["N", 0.0, 0.8333, 0.3665], ["N", 1.0, 0.3333, 0.3665], ["H", 0.3333, 1.0, 0.3446], ["H", 0.1667, 0.1667, 0.3446], ["H", 0.3333, 0.5, 0.3446], ["H", 0.5, 0.8333, 0.3446], ["H", 0.6667, 0.6667, 0.3446], ["H", 0.6667, 0.1667, 0.3446], ["H", 0.8333, 0.5, 0.3446], ["H", 0.0, 0.8333, 0.3446], ["H", 1.0, 0.3333, 0.3446], ["Ga", 0.0068, 0.504, 0.0006], ["Ga", 0.1679, 0.8408, 0.9997], ["Ga", 0.9974, 0.0058, 0.0026], ["Ga", 0.1736, 0.3396, 0.0022], ["Ga", 0.3332, 0.6732, 0.0019], ["Ga", 0.3322, 0.1671, 0.0025], ["Ga", 0.5037, 0.5085, 0.9979], ["Ga", 0.6649, 0.8284, 0.0006], ["Ga", 0.4988, 0.9969, 0.0018], ["Ga", 0.674, 0.3439, 0.9971], ["Ga", 0.8335, 0.6646, 0.0004], ["Ga", 0.8344, 0.1693, 0.9991], ["N", 0.1685, 0.676, 0.0144], ["N", 0.3346, 0.0039, 0.0149], ["N", 0.1657, 0.1674, 0.0159], ["N", 0.3371, 0.5081, 0.014], ["N", 0.5019, 0.8327, 0.0155], ["N", 0.5007, 0.3374, 0.0116], ["N", 0.6701, 0.6664, 0.0151], ["N", 0.8298, 0.0006, 0.0136], ["N", 0.6668, 0.1706, 0.0117], ["N", 0.8405, 0.501, 0.0146], ["N", 0.9996, 0.8387, 0.013], ["N", 0.0029, 0.3339, 0.014], ["Ga", 0.1665, 0.6679, 0.0561], ["Ga", 0.3332, 1.0, 0.0564], ["Ga", 0.1665, 0.1667, 0.0571], ["Ga", 0.3349, 0.5016, 0.0559], ["Ga", 0.5004, 0.8328, 0.0566], ["Ga", 0.5013, 0.3351, 0.0548], ["Ga", 0.6671, 0.6665, 0.056], ["Ga", 0.8321, 0.9998, 0.0559], ["Ga", 0.667, 0.1682, 0.0548], ["Ga", 0.8342, 0.4999, 0.0558], ["Ga", 0.9996, 0.8333, 0.0556], ["Ga", 0.0001, 0.3334, 0.0558], ["N", 0.0, 0.5, 0.0697], ["N", 0.1667, 0.8333, 0.0697], ["N", 0.0, 0.0, 0.0697], ["N", 0.1667, 0.3333, 0.0697], ["N", 0.3333, 0.6667, 0.0697], ["N", 0.3333, 0.1667, 0.0697], ["N", 0.5, 0.5, 0.0697], ["N", 0.6667, 0.8333, 0.0697], ["N", 0.5, 0.0, 0.0697], ["N", 0.6667, 0.3333, 0.0697], ["N", 0.8333, 0.6667, 0.0697], ["N", 0.8333, 0.1667, 0.0697], ["Ga", 0.0, 0.5, 0.1118], ["Ga", 0.1667, 0.8333, 0.1118], ["Ga", 0.0, 0.0, 0.1118], ["Ga", 0.1667, 0.3333, 0.1118], ["Ga", 0.3333, 0.6667, 0.1118], ["Ga", 0.3333, 0.1667, 0.1118], ["Ga", 0.5, 0.5, 0.1118], ["Ga", 0.6667, 0.8333, 0.1118], ["Ga", 0.5, 0.0, 0.1118], ["Ga", 0.6667, 0.3333, 0.1118], ["Ga", 0.8333, 0.6667, 0.1118], ["Ga", 0.8333, 0.1667, 0.1118], ["N", 0.1667, 0.6667, 0.1256], ["N", 0.3333, 1.0, 0.1256], ["N", 0.1667, 0.1667, 0.1256], ["N", 0.3333, 0.5, 0.1256], ["N", 0.5, 0.8333, 0.1256], ["N", 0.5, 0.3333, 0.1256], ["N", 0.6667, 0.6667, 0.1256], ["N", 0.8333, 1.0, 0.1256], ["N", 0.6667, 0.1667, 0.1256], ["N", 0.8333, 0.5, 0.1256], ["N", 0.0, 0.8333, 0.1256], ["N", 1.0, 0.3333, 0.1256], ["Ga", 0.1667, 0.6667, 0.1677], ["Ga", 0.3333, 1.0, 0.1677], ["Ga", 0.1667, 0.1667, 0.1677], ["Ga", 0.3333, 0.5, 0.1677], ["Ga", 0.5, 0.8333, 0.1677], ["Ga", 0.5, 0.3333, 0.1677], ["Ga", 0.6667, 0.6667, 0.1677], ["Ga", 0.8333, 1.0, 0.1677], ["Ga", 0.6667, 0.1667, 0.1677], ["Ga", 0.8333, 0.5, 0.1677], ["Ga", 0.0, 0.8333, 0.1677], ["Ga", 1.0, 0.3333, 0.1677], ["N", 0.0, 0.5, 0.1815], ["N", 0.1667, 0.8333, 0.1815], ["N", 0.0, 0.0, 0.1815], ["N", 0.1667, 0.3333, 0.1815], ["N", 0.3333, 0.6667, 0.1815], ["N", 0.3333, 0.1667, 0.1815], ["N", 0.5, 0.5, 0.1815], ["N", 0.6667, 0.8333, 0.1815], ["N", 0.5, 0.0, 0.1815], ["N", 0.6667, 0.3333, 0.1815], ["N", 0.8333, 0.6667, 0.1815], ["N", 0.8333, 0.1667, 0.1815], ["Ga", 0.0, 0.5, 0.2236], ["Ga", 0.1667, 0.8333, 0.2236], ["Ga", 0.0, 0.0, 0.2236], ["Ga", 0.1667, 0.3333, 0.2236], ["Ga", 0.3333, 0.6667, 0.2236], ["Ga", 0.3333, 0.1667, 0.2236], ["Ga", 0.5, 0.5, 0.2236], ["Ga", 0.6667, 0.8333, 0.2236], ["Ga", 0.5, 0.0, 0.2236], ["Ga", 0.6667, 0.3333, 0.2236], ["Ga", 0.8333, 0.6667, 0.2236], ["Ga", 0.8333, 0.1667, 0.2236], ["N", 0.1667, 0.6667, 0.2374], ["N", 0.3333, 1.0, 0.2374], ["N", 0.1667, 0.1667, 0.2374], ["N", 0.3333, 0.5, 0.2374], ["N", 0.5, 0.8333, 0.2374], ["N", 0.5, 0.3333, 0.2374], ["N", 0.6667, 0.6667, 0.2374], ["N", 0.8333, 1.0, 0.2374], ["N", 0.6667, 0.1667, 0.2374], ["N", 0.8333, 0.5, 0.2374], ["N", 0.0, 0.8333, 0.2374], ["N", 1.0, 0.3333, 0.2374], ["H", 0.3333, 1.0, 0.2593], ["H", 0.1667, 0.1667, 0.2593], ["H", 0.3333, 0.5, 0.2593], ["H", 0.5, 0.8333, 0.2593], ["H", 0.6667, 0.6667, 0.2593], ["H", 0.6667, 0.1667, 0.2593], ["H", 0.8333, 0.5, 0.2593], ["H", 0.0, 0.8333, 0.2593], ["H", 1.0, 0.3333, 0.2593], ["O", 0.2529, 0.7411, 0.8825], ["B", 0.1291, 0.1616, 0.7081], ["O", 0.8193, 0.5393, 0.9188], ["O", 0.8194, 0.2901, 0.6806], ["O", 0.4874, 0.4318, 0.7189], ["O", 0.861, 0.8617, 0.8621], ["O", 0.0318, 0.1018, 0.9575], ["B", 0.8279, 0.9595, 0.8726], ["B", 0.3907, 0.3199, 0.7763], ["O", 0.7585, 0.0077, 0.6995], ["B", 0.0867, 0.3826, 0.9075], ["B", 0.5895, 0.6825, 0.948], ["Ta", 0.9857, 0.2741, 0.8426], ["O", 0.0552, 0.8009, 0.7211], ["O", 0.8573, 0.1732, 0.9603], ["B", 0.7326, 0.5511, 0.8042], ["B", 0.7832, 0.5211, 0.9474], ["B", 0.5742, 0.043, 0.8497], ["O", 0.477, 0.0616, 0.8346], ["O", 0.1299, 0.9299, 0.6797], ["B", 0.2053, 0.9829, 0.9462], ["O", 0.5318, 0.6082, 0.8444], ["B", 0.9773, 0.0496, 0.8014], ["O", 0.344, 0.2494, 0.8011], ["O", 0.2809, 0.6611, 0.6447], ["O", 0.3502, 0.1476, 0.6422], ["B", 0.6923, 0.0027, 0.7249], ["O", 0.9419, 0.5337, 0.732], ["O", 0.6343, 0.4791, 0.8244], ["O", 0.48, 0.0217, 0.6428], ["Ta", 0.1403, 0.6639, 0.732], ["O", 0.1685, 0.8657, 0.9604], ["O", 0.562, 0.9855, 0.722], ["Ta", 0.4615, 0.7336, 0.835], ["O", 0.8391, 0.5209, 0.8011], ["O", 0.1274, 0.0511, 0.7221], ["B", 0.7919, 0.518, 0.8905], ["O", 0.4464, 0.9352, 0.9656], ["B", 0.5409, 0.3651, 0.7346], ["O", 0.5258, 0.5535, 0.9602], ["O", 0.277, 0.6017, 0.8468], ["O", 0.6357, 0.1365, 0.8718], ["B", 0.3586, 0.9496, 0.8238], ["B", 0.9023, 0.7755, 0.875], ["O", 0.7614, 0.0152, 0.7502], ["Ta", 0.8362, 0.9628, 0.669], ["B", 0.9658, 0.1819, 0.9464], ["O", 0.7216, 0.907, 0.8931], ["O", 0.7278, 0.384, 0.8798], ["O", 0.7234, 0.6479, 0.7873], ["B", 0.5357, 0.4869, 0.8408], ["O", 0.0288, 0.8373, 0.889], ["O", 0.6719, 0.3809, 0.6433], ["Ta", 0.9835, 0.7374, 0.6729], ["O", 0.867, 0.83, 0.6845], ["O", 0.4053, 0.8403, 0.9208], ["O", 0.1398, 0.6607, 0.7726], ["O", 0.2077, 0.0622, 0.8701], ["B", 0.0887, 0.1655, 0.6536], ["B", 0.7545, 0.6851, 0.7592], ["O", 0.0304, 0.2593, 0.923], ["O", 0.198, 0.5347, 0.7275], ["B", 0.4392, 0.5395, 0.6652], ["O", 0.334, 0.3961, 0.7659], ["O", 0.1985, 0.2929, 0.7162], ["O", 0.5861, 0.6884, 0.9182], ["O", 0.4776, 0.7545, 0.8834], ["B", 0.1098, 0.9315, 0.7089], ["O", 0.3383, 0.8204, 0.8217], ["O", 0.1714, 0.2906, 0.6427], ["O", 0.1699, 0.2772, 0.8434], ["B", 0.1163, 0.9216, 0.8123], ["Ta", 0.3419, 0.4779, 0.7294], ["O", 0.4954, 0.5247, 0.643], ["O", 0.8351, 0.6446, 0.9622], ["O", 0.3922, 0.5592, 0.6881], ["B", 0.1997, 0.6567, 0.8585], ["O", 0.9575, 0.4249, 0.6413], ["B", 0.8422, 0.5615, 0.7232], ["O", 0.5911, 0.9308, 0.8428], ["B", 0.4397, 0.11, 0.6541], ["B", 0.1451, 0.9662, 0.8914], ["O", 0.9122, 0.9625, 0.779], ["B", 0.8087, 0.9289, 0.7596], ["B", 0.4688, 0.7404, 0.7691], ["O", 0.0799, 0.0283, 0.8148], ["O", 0.253, 0.1153, 0.9625], ["Ta", 0.0308, 0.5957, 0.8074], ["O", 0.8941, 0.095, 0.8647], ["O", 0.4673, 0.8613, 0.7651], ["O", 0.5057, 0.1765, 0.6797], ["O", 0.4968, 0.3142, 0.7617], ["O", 0.0586, 0.38, 0.8794], ["O", 0.6462, 0.8081, 0.9621], ["O", 0.6426, 0.3454, 0.7221], ["B", 0.1778, 0.1875, 0.9593], ["O", 0.8256, 0.5596, 0.6926], ["O", 0.4391, 0.3604, 0.8533], ["B", 0.3731, 0.771, 0.8958], ["O", 0.1211, 0.6626, 0.6829], ["O", 0.951, 0.1498, 0.8097], ["O", 0.4581, 0.6584, 0.7462], ["O", 0.3042, 0.6805, 0.9599], ["O", 0.8214, 0.6323, 0.8731], ["O", 0.045, 0.1328, 0.6826], ["B", 0.7292, 0.276, 0.8663], ["B", 0.8853, 0.2994, 0.6544], ["O", 0.08, 0.6402, 0.8473], ["O", 0.1824, 0.5101, 0.9211], ["Ta", 0.2778, 0.1989, 0.8393], ["O", 0.0605, 0.5026, 0.9633], ["O", 0.7054, 0.3901, 0.9593], ["O", 0.2077, 0.0082, 0.918], ["O", 0.2361, 0.3222, 0.9657], ["O", 0.1357, 0.7676, 0.6409], ["O", 0.8724, 0.6878, 0.6408], ["O", 0.6995, 0.8614, 0.6423], ["O", 0.7509, 0.7982, 0.7481], ["O", 0.7718, 0.6018, 0.7405], ["O", 0.0409, 0.4322, 0.8138], ["Ta", 0.6815, 0.3399, 0.6819], ["B", 0.1753, 0.5592, 0.9474], ["O", 0.0373, 0.7878, 0.8073], ["B", 0.1902, 0.6945, 0.6563], ["O", 0.3157, 0.8407, 0.7271], ["B", 0.6039, 0.787, 0.8991], ["B", 0.4466, 0.8971, 0.7379], ["O", 0.2591, 0.99, 0.8185], ["O", 0.8586, 0.171, 0.6433], ["B", 0.3876, 0.8233, 0.9491], ["O", 0.8262, 0.2967, 0.8459], ["O", 0.0032, 0.038, 0.6392], ["O", 0.482, 0.7028, 0.7962]]}, "definitions": "The barrier for holes is the channel's valence edge less the insulator's, and that for electrons is the insulator's conduction edge less the channel's. By our own rule, the glass's valence edge passes over one filled level for every 20 anions, which in oxides usually puts it 0.2 to 0.7 eV under the highest, and with nitrogen can put it further. Its conduction edge passes over up to as many empty levels that are spread over fewer than ten atoms.", "run_times": ["r²SCAN and HSE06 on the channel's crystal (4 atoms): 11 s on 16 vCPUs (Intel Xeon).", "melt, quench and vibrations of the glass with PET-MAD, 6 runs (119 atoms): 3,123 to 4,122 s each on 4 vCPUs (AMD EPYC).", "r²SCAN relaxation of the glass in the DFT code, 6 runs (119 atoms): 272 to 992 s each on 16 vCPUs (AMD EPYC, Intel Xeon).", "levels of the glass in the DFT code, once with HSE06 and twice with dielectric-dependent PBE0, 6 runs (119 atoms): 239 to 774 s each on 16 vCPUs (AMD EPYC, Intel Xeon).", "melt and quench of the insulator on the channel with PET-MAD, 10 runs (301 atoms): 1,010 to 2,274 s each on 16 vCPUs (AMD EPYC, Intel Xeon).", "r²SCAN relaxation of the stack in the DFT code, 10 runs (391 atoms): 358 to 926 s each on 16 vCPUs (AMD EPYC, Intel Xeon)."]}